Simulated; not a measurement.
{"formula": "Ta2MnCo9", "space_group": "P4/mmm", "property": "relaxed structure and formation energy", "method": {"name": "r²SCAN", "program": "dft", "known_error": "On magnetic metals in our tests, it missed measured formation enthalpies by 0.08 eV per atom and volumes by 2% on average. Its competing phases and elements may have used any of our builds. Put on one zero, their energies agreed within 0.13 meV per atom in nine of ten, but about one magnetic run in fifty ended in another state."}, "notes": ["A learned potential took the relaxation's first steps, and DFT finished it. No distortion of lower symmetry was looked for, except any that an order of spins or orbitals brings, so the crystal may be unstable against one.", "The values with spin–orbit coupling rest on a further run, with no atom moved and the spins started along c. All the others leave it out.", "The hull is built from a list of measured and predicted phases of these elements, in the same method. Most of those were relaxed by a learned potential and then loosely by DFT, which in a few left the potential's cell as it was.", "In our tests the cohesive energies of 22 transition metals missed by 0.4 eV per atom on average, and a compound carries its elements' errors in proportion.", "The states at the Fermi level are averaged over about 0.1 eV.", "A label such as Co1 counts that element's sites, in the structure's order.", "The formation energy is relative to bcc Ta, antiferromagnetic δ-Mn (lower in r²SCAN than its usual form) and ferromagnetic fcc Co (lower in r²SCAN than its usual form).", "Our list of phases has no other structure of this formula, so none was compared.", "r²SCAN puts the magnetic metals Cr, Fe and Co too low in energy beside many of their compounds, so one that has been made can seem unstable, most of all where that element is among its competing phases. In our tests, the formation energies of CoSb, Co₂P, Zr₂Co, HfCo₂, FeGe, FeSi and Cr₃Si lay about 0.1 to 0.2 eV per atom above measured ones, but those of Pt's alloys with Cr or Fe (CrPt₃, FePt, FePt₃ and Fe₃Pt) lay about as far below.", "r²SCAN can give a metal moments that are too large, or that the real one lacks, and can choose the wrong order."], "values": {"formation_energy_eV_per_atom": -0.02, "energy_above_hull_meV_per_atom": 110, "cohesive_energy_eV_per_atom": 5.16, "band_gap_eV": 0.0, "states_at_fermi_level_per_eV_per_atom": 0.71, "unenhanced_sommerfeld_coefficient_mJ_per_K2_per_mol_of_atoms": 1.68, "density_g_per_cm3": 11.04, "volume_Å3_per_atom": 11.87, "magnetic_order": "ferromagnetic", "kind_of_order_is_decided_in_this_method": true, "net_moment_μB_per_formula_unit": 13.15, "formation_energy_with_spin_orbit_eV_per_atom": -0.023, "band_gap_with_spin_orbit_eV": 0.0, "states_at_fermi_level_with_spin_orbit_per_eV_per_atom": 0.72, "dimensions_of_bonding": 3, "is_polar": false, "nearest_neighbours_Å": {"Co–Co": 2.54, "Mn–Co": 2.54, "Ta–Co": 2.54}, "neighbours": {"Ta": "12 Co (8 at 2.54 and 4 at 2.63 Å) [cuboctahedron]", "Mn": "12 Co at 2.54 Å [cuboctahedron]", "Co1": "4 Mn at 2.54 Å and 8 Co at 2.54 Å [cuboctahedron]", "Co2": "8 Co (4 at 2.54 and 4 at 2.56 Å) and 4 Ta at 2.54 Å [cuboctahedron]", "Co3": "4 Ta at 2.54 Å and 8 Co (4 at 2.56 and 4 at 2.61 Å) [cuboctahedron]", "Co4": "8 Co (6 at 2.54 and 2 at 2.61 Å), 2 Mn at 2.54 Å and 2 Ta at 2.63 Å [cuboctahedron]"}, "shortest_distances_of_other_pairs_Å": {"Ta–Ta": 3.59, "Mn–Mn": 3.59, "Ta–Mn": 3.72}, "lowest_mixture_of_other_formulas": [{"formula": "Co", "share_of_atoms": 0.5}, {"formula": "TaMnCo2", "space_group": "Fm-3m", "share_of_atoms": 0.333, "formation_energy_eV_per_atom": -0.286, "structure_is_from": "our own calculations"}, {"formula": "TaCo", "space_group": "Pm-3m", "share_of_atoms": 0.167, "formation_energy_eV_per_atom": -0.207, "structure_is_from": "the Materials Project"}], "energy_above_that_mixture_meV_per_atom": 110}, "structure": {"cell": {"a": 3.593, "c": 11.035}, "sites": [["Ta", "2g", 0, 0, 0.3372], ["Mn", "1a", 0, 0, 0], ["Co", "1c", 0.5, 0.5, 0], ["Co", "2e", 0, 0.5, 0.5], ["Co", "2h", 0.5, 0.5, 0.3351], ["Co", "4i", 0, 0.5, 0.1632]], "relaxed_in": "r²SCAN", "before_relaxation": {"source": "a calculated one from the Alexandria database", "space_group": "P4/mmm", "cell": {"a": 3.608, "c": 10.802}, "sites": [["Ta", "2g", 0, 0, 0.3313], ["Mn", "1a", 0, 0, 0], ["Co", "1c", 0.5, 0.5, 0], ["Co", "2e", 0, 0.5, 0.5], ["Co", "2h", 0.5, 0.5, 0.3282], ["Co", "4i", 0, 0.5, 0.1554]]}}, "run_times": {"relaxation_and_ground_state": ["The learned potential PET-OMat, first guess at the structure, which DFT may not use (12 atoms): 9 s on 4 vCPUs (AMD EPYC).", "r²SCAN single point, 19 runs (12 atoms, spin-polarised): from 13 s (100 k-points) to 52 s (256 k-points, light settings) on 4 vCPUs (Intel Xeon), summing to 10 min.", "r²SCAN single point, 10 runs (spin-polarised): from 12 s (12 atoms, 784 k-points) to 2.0 min (24 atoms, 128 k-points, light settings) on 16 vCPUs, summing to 8.4 min.", "r²SCAN relaxation, 5 runs (spin-polarised): from 24 s (12 atoms, 288 k-points, 6 steps) to 42 s (12 atoms, 256 k-points, 7 steps) on 16 vCPUs (Intel Xeon), summing to 2.9 min.", "r²SCAN single point, 3 runs (24 atoms, 128 k-points, spin-polarised, light settings): 2.8 to 15 min each on 16 vCPUs (Intel Xeon), summing to 26 min.", "r²SCAN single point with band energies (12 atoms, 784 k-points, bands at 156 k-points, spin-polarised): 34 s on 16 vCPUs (Intel Xeon).", "r²SCAN single point with density of states (12 atoms, 128 k-points, 1,024-point k-mesh for the density of states, spin-polarised): 28 s on 16 vCPUs (Intel Xeon).", "r²SCAN+SOC single point with density of states (12 atoms, 128 k-points, 1,024-point k-mesh for the density of states): 65 s on 16 vCPUs (Intel Xeon).", "Together these used 11 vCPU-hours."]}}